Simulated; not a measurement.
{"material": "HfO2 with Y on 6.25% of the cation sites and compensating vacancies on 1.56% of the O sites, with the dopants in quasi-random arrangement 2, stress-free", "series": ["HfO2 with 2 Y on cation sites and 1 anion vacancy, in a cell of 32 formula units, stress-free: the dopants' arrangement changes", "HfO2 with 2 X on cation sites and 1 anion vacancy, in a cell of 32 formula units, with the dopants in quasi-random arrangement 2, stress-free: the element X changes", "HfO2 with 2n Y on cation sites and n anion vacancies, in a cell of 32 formula units, with the dopants in quasi-random arrangement 2, stress-free: the number n changes"], "method": "Plane-wave PAW DFT in our DFT code, with static nuclei, in a neutral periodic cell of 32 formula units, Hf30Y2O63. Structures were searched with the learned potential PET-MAD, which also proposed the steps, and relaxed on r²SCAN+rVV10's forces at the k-point (¼, ¼, ¼). Values in r²SCAN, PBEsol and LDA are each relaxed again in that functional, on its own lattice, and HSE06's are single points on the r²SCAN+rVV10 structures. Energies, gaps and charges are taken on four k-points that include Γ, after a search for lower electronic states, which also tries spin in the main method, and in the others if the gap is narrow. A gap is between the last filled and the first empty level there, a defect's included. The smooth cutoff is centred at 570 eV, or 510 eV in HSE06. The cell's edges are free and its angles held. The polar phase's long axis is a, its polar and spacer layers alternate along b, and its polar axis is c. Space groups are those of the pure oxides. The starting state was tested for a plateau by relaxing its atoms further, towards 0.001 eV/Å, and then its cell if they moved, and any fall of over 0.5 meV per formula unit was kept. The reversed states and any minimum on a route weren't tested so. The cations are in one fixed quasi-random arrangement. Coordinations are Hoppe's effective ones, with their weighted bond lengths. The dopants' and vacancies' sites aren't searched again in the reversed state, so it can differ in energy. Uniform reversal is a climbing elastic band on which the rows of anions along c are held in step, as is the ions' net shift along a and b. The atoms are otherwise free. A barrier is its top over the starting state. That top wasn't tested for a second unstable direction, so a lower way may lie beside it. The polarisation is half the charge that a reversal moves along c, by Berry phases. Those phases, and the images' and the reversed state's energies, are at (¼, ¼, ¼). The steepest slope is the field along c at which the band's own path would run downhill throughout. Nothing is relaxed in a field, so it only estimates the intrinsic coercive field. Real films switch by nuclei and moving walls, at lower fields. The free path holds no atoms, and its barrier depends on the cell's size. It was searched with PET-MAD, on which its way between the saddles rests. The other methods have only the saddle that is highest in the main one.", "known_errors": ["The checks against measurements give mean differences, for r²SCAN+rVV10 unless another method is named. Our marks were set beforehand. A value's is in brackets, and changes between compositions or stresses have to be within 50% of their size, with 80% going the right way.", "The polarisation by the tetragonal route, against spontaneous ones inferred from Y-doped HfO2 films: 12% off on 3 values (mark 20%). This met our marks.", "That polarisation, against √3 times the remanent one of (111) HfO2 films with Ce, Y or Zr: 2.1 times as large on 5 values (mark 20%); the changes are 46% off; 2 of 2 go the right way. This missed our marks. A remanent value counts only the part of a film that is polar and switches.", "The steepest slope of a uniform reversal's energy against its polarisation, on the route where it's least, against the coercive fields along c of (111) HfO2 films with Ce, Y or Zr: 7.7 times as large on 5 values (mark 50%). This missed our marks. Films switch by nuclei and moving walls.", "Barriers have no measured values. Other dopants weren't checked, nor the effects of vacancies or strain.", "VASP's r²SCAN+rVV10 differs by 4% on 22 barriers (of 74 meV per formula unit on average).", "In undoped crystals, on 24 barriers (of 106 meV per formula unit on average), the differences from the RPA are 5% for r²SCAN+rVV10, 7% for r²SCAN, 5% for PBEsol, 9% for LDA and 12% for HSE06.", "The free path is searched twice, the second time harder, and the lower sound one is kept. ", "Our DFT code warns that the Berry phases' mesh is coarse, but 2×2×4 k-points changed 15 polarisations by 0.3% at most.", "Another quasi-random arrangement of the dopants changed 48 uniform barriers by 11% on average, and 37 meV per formula unit at most."], "starting_state": {"r²SCAN+rVV10": {"a_b_c_A": [5.246, 5.036, 5.072], "volume_per_cation_site_A3": 33.5, "by_element": {"Y": {"coordination": 6.4, "bond_A": 2.252, "bader_charge_e": 2.24}, "Hf": {"coordination": 6.7, "bond_A": 2.129, "bader_charge_e": 2.73}, "O": {"coordination": 3.4, "bond_A": 2.133, "bader_charge_e": -1.37}}, "mean_anion_shifts_from_fluorite_A": {"tetragonal_along_a": 0.339, "polar_along_c": 0.27, "antipolar_along_c": 0.27}}, "gap_eV": {"r²SCAN+rVV10": 3.82, "HSE06": 4.94}}, "uniform_reversal": {"by the tetragonal structure": {"motion": "The threefold oxygens go back through their fluorite sites, and the same layers end polar.", "barrier_meV_per_formula_unit": {"r²SCAN+rVV10": 53.3, "PBEsol": 49.8, "LDA": 44.7, "HSE06": 50.0}, "polarisation_uC_per_cm2": {"r²SCAN+rVV10": 48.8, "r²SCAN": 47.2, "PBEsol": 49.3, "LDA": 51.4}, "steepest_slope_as_a_field_there_and_back_MV_per_cm": {"r²SCAN+rVV10": [12.5, 12.6], "PBEsol": [11.8, 11.9], "LDA": [11.3, 11.8]}, "reversed_state's_energy_meV_per_formula_unit": {"r²SCAN+rVV10": 2.5, "r²SCAN": 2.5, "PBEsol": 2.1, "LDA": 2.1}, "no_field": "In r²SCAN the band takes another way, or is too irregular for one.", "r²SCAN+rVV10": {"tetragonal_minimum": "yes", "anions'_mean_travel_against_the_cations_A": 0.53, "effective_charge_of_an_anion_over_that_travel_e": -1.96, "images": {"charge_switched_uC_per_cm2": [0.0, 5.7, 11.7, 18.4, 25.3, 31.5, 44.7, 57.0, 65.4, 76.4, 84.6, 91.4, 97.6], "energy_meV_per_formula_unit": [0.0, 5.9, 20.4, 37.0, 48.0, 50.3, 46.7, 50.6, 53.4, 45.2, 26.6, 9.7, 2.5], "largest_force_left_eV_per_A": 0.04}}, "top": {"r²SCAN+rVV10": {"a_b_c_A": [5.191, 5.072, 5.072], "volume_per_cation_site_A3": 33.38, "by_element": {"Y": {"coordination": 6.9, "bond_A": 2.278, "bader_charge_e": 2.25}, "Hf": {"coordination": 6.4, "bond_A": 2.128, "bader_charge_e": 2.73}, "O": {"coordination": 3.3, "bond_A": 2.135, "bader_charge_e": -1.37}}, "mean_anion_shifts_from_fluorite_A": {"tetragonal_along_a": 0.264, "polar_along_c": -0.078, "antipolar_along_c": -0.054}}, "gap_eV": {"r²SCAN+rVV10": 4.57, "HSE06": 5.7}}}, "with the layers changing roles": {"motion": "The spacer layers turn polar as the polar ones turn into spacers. Halfway is the Pbcn structure, or the tetragonal one where the antipolar shift vanishes.", "barrier_meV_per_formula_unit": {"r²SCAN+rVV10": 98.1, "r²SCAN": 70.9, "PBEsol": 95.0, "HSE06": 58.2}, "HSE06_along_the_band": {"about": "The r²SCAN+rVV10 top is image 8, where the start is 0. HSE06 was run on each inner image whose r²SCAN+rVV10 energy over the start is positive and exceeds 80% of HSE06's at that top, and its highest counts as its top. Its own path wasn't relaxed.", "energy_by_image_meV_per_formula_unit": {"2": 31.8, "3": 47.2, "4": 46.8, "5": 37.7, "6": 30.7, "7": 40.8, "8": 54.3, "9": 58.2, "10": 41.5}}, "another_way": "In r²SCAN+rVV10 this band keeps an antipolar shift halfway, as the Pbcn structure does. A second band to the same state, begun by the tetragonal structure, has a barrier of 57.7 meV per formula unit. So this route's other values aren't for the lowest way to that state.", "polarisation_uC_per_cm2": {"r²SCAN+rVV10": 49.3, "r²SCAN": 47.5, "PBEsol": 49.6, "LDA": 51.7}, "steepest_slope_as_a_field_there_and_back_MV_per_cm": {"r²SCAN+rVV10": [16.9, 16.0], "r²SCAN": [13.5, 12.9], "PBEsol": [16.2, 14.9]}, "reversed_state's_energy_meV_per_formula_unit": {"r²SCAN+rVV10": 9.0, "r²SCAN": 9.1, "PBEsol": 9.8, "LDA": 10.7}, "no_field": "In LDA the band takes another way, or is too irregular for one.", "antipolar_shift_near_halfway_A": {"r²SCAN+rVV10": 0.39, "r²SCAN": 0.4, "PBEsol": 0.39, "LDA": 0.01}, "r²SCAN+rVV10": {"anions'_mean_travel_against_the_cations_A": 0.537, "effective_charge_of_an_anion_over_that_travel_e": -1.95, "images": {"charge_switched_uC_per_cm2": [0.0, 9.7, 20.1, 30.0, 38.4, 45.7, 49.0, 51.4, 56.8, 66.7, 77.7, 89.0, 98.7], "energy_meV_per_formula_unit": [0.0, 15.0, 50.7, 78.9, 91.1, 93.2, 93.8, 95.1, 98.3, 89.4, 60.0, 23.8, 9.0], "largest_force_left_eV_per_A": 0.07}}, "top": {"r²SCAN+rVV10": {"a_b_c_A": [5.526, 5.011, 5.149], "volume_per_cation_site_A3": 35.65, "by_element": {"Y": {"coordination": 5.6, "bond_A": 2.232, "bader_charge_e": 2.24}, "Hf": {"coordination": 5.7, "bond_A": 2.082, "bader_charge_e": 2.73}, "O": {"coordination": 2.9, "bond_A": 2.089, "bader_charge_e": -1.37}}, "mean_anion_shifts_from_fluorite_A": {"tetragonal_along_a": 0.478, "polar_along_c": -0.046, "antipolar_along_c": 0.317}}, "gap_eV": {"r²SCAN+rVV10": 3.98, "HSE06": 5.09}}}, "across the cation planes": {"motion": "The threefold oxygens go on through a plane of cations, by the Pbcm structure. That moves charge the opposite way to the other two routes.", "barrier_meV_per_formula_unit": {"r²SCAN+rVV10": 163.5, "r²SCAN": 175.5, "PBEsol": 164.0, "LDA": 160.9, "HSE06": 193.2}, "polarisation_uC_per_cm2": {"r²SCAN+rVV10": 67.3, "r²SCAN": 68.5, "PBEsol": 67.2, "LDA": 67.0}, "steepest_slope_as_a_field_there_and_back_MV_per_cm": {"r²SCAN+rVV10": [17.9, 17.9], "r²SCAN": [18.4, 19.1], "PBEsol": [18.1, 18.6], "LDA": [19.0, 18.9]}, "reversed_state's_energy_meV_per_formula_unit": {"r²SCAN+rVV10": 0.9, "r²SCAN": 1.2, "PBEsol": 0.8, "LDA": 0.6}, "r²SCAN+rVV10": {"anions'_mean_travel_against_the_cations_A": 0.704, "effective_charge_of_an_anion_over_that_travel_e": -2.03, "images": {"charge_switched_uC_per_cm2": [0.0, 7.3, 17.6, 31.4, 48.8, 68.3, 86.2, 102.7, 116.7, 127.2, 134.6], "energy_meV_per_formula_unit": [0.0, 8.8, 42.8, 92.6, 141.7, 163.4, 144.2, 95.6, 43.5, 10.6, 0.9], "largest_force_left_eV_per_A": 0.05}}, "top": {"r²SCAN+rVV10": {"a_b_c_A": [5.278, 4.987, 4.978], "volume_per_cation_site_A3": 32.76, "by_element": {"Y": {"coordination": 6.3, "bond_A": 2.266, "bader_charge_e": 2.23}, "Hf": {"bond_A": 2.111, "bader_charge_e": 2.71}, "O": {"bond_A": 2.105, "bader_charge_e": -1.36}}, "mean_anion_shifts_from_fluorite_A": {"tetragonal_along_a": 0.355, "polar_along_c": 0.616, "antipolar_along_c": 0.616}}, "gap_eV": {"r²SCAN+rVV10": 3.66, "HSE06": 4.7}}}}, "easiest_uniform_route": {"r²SCAN+rVV10": "by the tetragonal structure", "PBEsol": "by the tetragonal structure", "HSE06": "by the tetragonal structure", "note": "r²SCAN+rVV10 counts the second band with the layers changing roles. The other methods have only the first bands."}, "lowest_free_path_found": {"search": "PET-MAD relaxed 14 paths, towards 3 reversed states. The one that was kept, by its r²SCAN+rVV10 top, began as the route by the tetragonal structure, taken as a moving front. It has 2 high summits in PET-MAD, of which r²SCAN+rVV10 refined 1. No path began from the second, lower band with the layers changing roles, which might have led to a lower one.", "barrier_meV_per_formula_unit": {"r²SCAN+rVV10": 48.1, "r²SCAN": 49.2, "PBEsol": 44.4, "LDA": 40.5, "HSE06": 44.4}, "r²SCAN+rVV10": {"barrier_eV_per_cell": 1.54, "barrier_over_the_lowest_uniform_one": 0.9, "rows_of_oxygen_at_the_top": {"under a fifth of the way": 0, "on their way": 6, "over four fifths of the way": 2}}, "top": {"r²SCAN+rVV10": {"a_b_c_A": [5.192, 5.07, 5.077], "volume_per_cation_site_A3": 33.42, "by_element": {"Y": {"coordination": 6.8, "bond_A": 2.278, "bader_charge_e": 2.25}, "Hf": {"bond_A": 2.13, "bader_charge_e": 2.73}, "O": {"coordination": 3.3, "bond_A": 2.137, "bader_charge_e": -1.37}}, "mean_anion_shifts_from_fluorite_A": {"tetragonal_along_a": 0.271, "polar_along_c": -0.089, "antipolar_along_c": -0.062}}, "gap_eV": {"r²SCAN+rVV10": 4.55, "HSE06": 5.69}}}, "changes": {"from": "HfO2 with Y on 6.25% of the cation sites and compensating vacancies on 1.56% of the O sites, stress-free", "the barrier to uniform reversal by the tetragonal structure, in meV per formula unit": {"r²SCAN+rVV10": -13.1, "PBEsol": -12.2, "LDA": -15.5, "HSE06": -11.0, "methods_agree_on_the_sign": "yes among these, but there is no value in r²SCAN"}, "the barrier to uniform reversal with the layers changing roles, in meV per formula unit": {"r²SCAN+rVV10": 2.1, "r²SCAN": 1.7, "PBEsol": 2.4, "HSE06": 0.9, "methods_agree_on_the_sign": "too close to tell among these, but there is no value in LDA", "note": "The other case's record lists a doubt on this."}, "the barrier to uniform reversal across the cation planes, in meV per formula unit": {"r²SCAN+rVV10": -0.8, "r²SCAN": -0.5, "PBEsol": -0.8, "LDA": -1.4, "HSE06": 0.2, "methods_agree_on_the_sign": "too close to tell"}, "the barrier on the lowest free path found, in meV per formula unit": {"LDA": -9.0, "methods_agree_on_the_sign": "yes", "note": "The two paths lead to different reversed states, by different routes, which the methods can rank differently."}, "the polarisation that reverses by the tetragonal structure, in μC/cm²": {"r²SCAN+rVV10": -0.2, "r²SCAN": -0.3, "PBEsol": -0.2, "LDA": -0.3, "methods_agree_on_the_sign": "too close to tell"}, "the polarisation that reverses across the cation planes, in μC/cm²": {"r²SCAN+rVV10": -0.2, "r²SCAN": 0.0, "PBEsol": 0.1, "LDA": 0.0, "methods_agree_on_the_sign": "too close to tell"}}, "r²SCAN+rVV10_structure_at_the_top_by_the_tetragonal_structure": {"cell_A": [[10.383, 0.0, 0.0], [0.0, 10.143, 0.0], [0.0, 0.0, 10.143]], "fractional_positions": {"Y": "0.0007 0.9990 0.0188; 0.9980 0.2453 0.2739", "Hf": "0.9954 0.0083 0.5208; 0.0039 0.2482 0.7735; 0.9868 0.5158 0.0074; 0.9943 0.5043 0.5249; 0.0007 0.7472 0.2741; 0.0019 0.7570 0.7655; 0.2561 0.0089 0.2741; 0.2511 0.0019 0.7645; 0.2645 0.2388 0.0098; 0.2495 0.2525 0.5191; 0.2611 0.5085 0.2809; 0.2456 0.4996 0.7750; 0.2452 0.7490 0.0184; 0.2433 0.7522 0.5227; 0.4936 0.9917 0.0231; 0.4994 0.0029 0.5227; 0.5035 0.2478 0.2752; 0.5111 0.2424 0.7739; 0.4893 0.5004 0.0276; 0.4952 0.5051 0.5314; 0.5068 0.7464 0.2801; 0.5070 0.7473 0.7718; 0.7579 0.0025 0.2726; 0.7556 0.0007 0.7753; 0.7428 0.2368 0.0299; 0.7468 0.2514 0.5220; 0.7595 0.4998 0.2725; 0.7499 0.4951 0.7744; 0.7402 0.7452 0.0272; 0.7463 0.7480 0.5238", "O": "0.1509 0.1360 0.1444; 0.1131 0.1125 0.3991; 0.1500 0.1250 0.6423; 0.1190 0.1334 0.8875; 0.1569 0.3698 0.3798; 0.0968 0.3739 0.6416; 0.1491 0.3825 0.9176; 0.1401 0.5771 0.1380; 0.1047 0.6215 0.3963; 0.1482 0.6235 0.6461; 0.0977 0.6335 0.8905; 0.0962 0.8379 0.1283; 0.1624 0.8624 0.3768; 0.0970 0.8730 0.6309; 0.1547 0.8723 0.8798; 0.3999 0.1300 0.1407; 0.3571 0.1365 0.3920; 0.4004 0.1312 0.6415; 0.3634 0.1110 0.8907; 0.3350 0.3779 0.1452; 0.4078 0.3846 0.3943; 0.3438 0.3811 0.6447; 0.4053 0.3609 0.8982; 0.3933 0.6310 0.1544; 0.3588 0.6355 0.4059; 0.3950 0.6259 0.6572; 0.3446 0.6069 0.9095; 0.3370 0.8896 0.1314; 0.4099 0.8903 0.3811; 0.3480 0.8820 0.6348; 0.3994 0.8591 0.8943; 0.6389 0.1083 0.1462; 0.6046 0.1177 0.3956; 0.6502 0.1210 0.6460; 0.6074 0.1128 0.8974; 0.5945 0.3586 0.1313; 0.6574 0.3602 0.3777; 0.5952 0.3677 0.6370; 0.6594 0.3578 0.8834; 0.6438 0.6089 0.1423; 0.6046 0.6127 0.3951; 0.6474 0.6199 0.6441; 0.5949 0.6109 0.8925; 0.5869 0.8521 0.1294; 0.6588 0.8612 0.3805; 0.5950 0.8655 0.6327; 0.6518 0.8634 0.8829; 0.8783 0.1252 0.1456; 0.8535 0.1285 0.4011; 0.9008 0.1360 0.6441; 0.8551 0.1381 0.8890; 0.8614 0.3813 0.1285; 0.8993 0.3929 0.3909; 0.8422 0.3885 0.6310; 0.9082 0.3924 0.8706; 0.8919 0.6302 0.1452; 0.8521 0.6360 0.3925; 0.8972 0.6365 0.6423; 0.8473 0.6278 0.8973; 0.8381 0.8745 0.1383; 0.9127 0.8894 0.3793; 0.8432 0.8898 0.6262; 0.8963 0.8811 0.8730"}}, "notes_on_the_results": {"doubts": ["In r²SCAN the band by the tetragonal structure settled on another way than in r²SCAN+rVV10, so its top (51.4 meV per formula unit) isn't counted as this route's barrier.", "In LDA the band with the layers changing roles settled on another way than in r²SCAN+rVV10, so its top (49.9 meV per formula unit) isn't counted as this route's barrier."]}, "run_times": ["tighter r²SCAN+rVV10 relaxations of the phases in our DFT code, 5 runs (95 atoms): 60 to 145 s each on 8 vCPUs (AMD EPYC 9755).", "one route's r²SCAN+rVV10 relaxations and elastic bands in our DFT code, with starts and steps from PET-MAD, 3 runs (95 atoms): 401 to 649 s each on 16 vCPUs (AMD EPYC).", "a search for paths with PET-MAD, and its r²SCAN+rVV10 saddles in our DFT code, 2 runs (95 atoms): 1,801 to 2,290 s each on 16 vCPUs (AMD EPYC 9755, Intel Xeon Platinum 8488C).", "r²SCAN+rVV10 single points in our DFT code, with a search for lower electronic states and Bader charges (95 atoms): 2,044 s on 8 vCPUs (AMD EPYC 9755).", "the phases, bands and saddle relaxed again in r²SCAN, in our DFT code, with steps from PET-MAD (95 atoms): 2,799 s on 8 vCPUs (AMD EPYC 9755).", "tighter r²SCAN relaxations of the phases in our DFT code (95 atoms): 342 s on 8 vCPUs (AMD EPYC 9755).", "r²SCAN single points in our DFT code, with a search for lower electronic states (95 atoms): 1,107 s on 8 vCPUs (AMD EPYC 9755).", "the phases, bands and saddle relaxed again in PBEsol, in our DFT code, with steps from PET-MAD (95 atoms): 1,579 s on 8 vCPUs (AMD EPYC 9755).", "tighter PBEsol relaxations of the phases in our DFT code (95 atoms): 326 s on 8 vCPUs (AMD EPYC 9755).", "PBEsol single points in our DFT code, with a search for lower electronic states (95 atoms): 308 s on 8 vCPUs (AMD EPYC 9755).", "the phases, bands and saddle relaxed again in LDA, in our DFT code, with steps from PET-MAD (95 atoms): 3,947 s on 8 vCPUs (AMD EPYC 9755).", "tighter LDA relaxations of the phases in our DFT code (95 atoms): 248 s on 8 vCPUs (AMD EPYC 9755).", "LDA single points in our DFT code, with a search for lower electronic states (95 atoms): 220 s on 8 vCPUs (AMD EPYC 9755).", "HSE06 single points in our DFT code, with a search for lower electronic states, 2 runs (95 atoms): 78 to 84 s each on one H100.", "r²SCAN+rVV10 single points in our DFT code, with a search for lower electronic states and Berry phases (95 atoms): 875 s on 16 vCPUs (AMD EPYC).", "r²SCAN single points in our DFT code, with a search for lower electronic states and Berry phases (95 atoms): 2,649 s on 8 vCPUs (AMD EPYC 9755).", "PBEsol single points in our DFT code, with a search for lower electronic states and Berry phases (95 atoms): 604 s on 8 vCPUs (AMD EPYC 9755).", "LDA single points in our DFT code, with a search for lower electronic states and Berry phases (95 atoms): 718 s on 8 vCPUs (AMD EPYC 9755).", "one route's r²SCAN+rVV10 relaxations and elastic bands in our DFT code, with starts and steps from PET-MAD (95 atoms): 718 s on 8 vCPUs (AMD EPYC 9755).", "r²SCAN+rVV10 single points in our DFT code, with a search for lower electronic states (95 atoms): 279 s on 8 vCPUs (AMD EPYC 9755)."]}